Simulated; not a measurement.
{"formula": "Zr2Te3", "space_group": "R-3", "property": "surface energy and work function", "of": {"face": "(2 -1 -1 3)", "terminations": ["Te (out of Zr3Te2), with Zr at 1.42 Å beneath it as cut", "2 Te, with Zr3Te (out of Zr3Te2) at 0.29 Å and 2 Te at 0.52 Å beneath it as cut"]}, "method": {"name": "r²SCAN+rVV10 on a slab", "program": "dft", "known_error": "In our r²SCAN tests, work functions were 0.2 eV too low on average and up to 0.7 (37 faces of 16 crystals), and five elements' mean surface energies within 21% of measurement; compounds' are untested."}, "notes": ["The surface stress is rough: in our test on one face of a metal, it went from 0.8 to 1.9 N/m with the mesh and the thickness.", "The cut isn't flat, but goes round some atoms.", "The cut breaks 9.8 Zr–Te (2.90 to 2.95 Å) and 1.1 Zr–Zr (3.24 Å) bonds per nm², for the two new faces together.", "The slab's two sides differ, so its energy and stress are their means, and any pair of numbers is in the order of the terminations.", "The slab is bare and stoichiometric. A learned potential (PET-OMat) chose its cut and starting positions, from which r²SCAN+rVV10 relaxed it, with its middle held. A reconstruction may have been missed, and no other thickness was tried.", "The values leave out spin–orbit coupling."], "values": {"mean_surface_energy_J_per_m2": 0.76, "work_function_eV": [4.51, 4.09], "mean_tensile_surface_stress_averaged_over_directions_N_per_m": -0.1, "outer_atoms_move_out_from_slab_middle_A": [{"Te": 0.03}, {"Te": 0.14}]}, "structure": {"cell": {"a": 6.984, "c": 20.132}, "sites": [["Zr", "3a", 0, 0, 0], ["Zr", "3b", 0, 0, 0.5], ["Zr", "6c", 0, 0, 0.1608], ["Te", "18f", 0.0024, 0.3486, 0.9214]], "relaxed_in": "r²SCAN+rVV10", "starting_structure": "a calculated one from the Materials Project", "slab": {"atoms": 40, "thickness_A": 12.4, "surface_cell": {"a": 7.83, "b": 12.1, "gamma": 75.1}}}, "ground_state": {"method": "r²SCAN+rVV10", "program": "dft", "energy_above_hull_meV_per_atom": 2, "magnetic_order": "none"}, "notes_on_the_results": {"notes": ["Another cut of this face gives 0.67 J/m², as the mean of its two sides."]}, "run_times": {"this_property": ["The learned potential PET-OMat, first guess at the structure, which DFT may not use (10 atoms): 8 s on 4 vCPUs (AMD EPYC).", "The learned potential PET-OMat, screening and relaxations of candidate slabs, 3 runs (at most 112 atoms): from 52 s (1 face) to 7.0 min (13 faces) on 16 vCPUs (AMD EPYC), summing to 10 min.", "r²SCAN+rVV10 relaxation in a fixed cell, 2 runs (40 atoms, 15 k-points, cell with vacuum): 80 s (6 steps) and 2.7 min (7 steps) on 16 vCPUs (AMD EPYC).", "r²SCAN+rVV10 single point, 2 runs (40 atoms, 35 k-points, cell with vacuum): 2.4 to 3.0 min each on 16 vCPUs.", "r²SCAN+rVV10 single point (10 atoms, 735 k-points): 2.9 min on 4 vCPUs (Intel Xeon Platinum 8488C).", "r²SCAN+rVV10 single point (20 atoms, 400 k-points): 5 s on one H100 GPU.", "r²SCAN+rVV10 relaxation in a fixed cell, 3 runs (cell with vacuum): from 24 s (20 atoms, 36 k-points, 6 steps) to 2.2 min (60 atoms, 12 k-points, 6 steps) on 16 vCPUs (AMD EPYC), summing to 3.8 min.", "r²SCAN+rVV10 single point, 5 runs: from 21 s (20 atoms, 64 k-points, cell with vacuum) to 1.9 min (60 atoms, 24 k-points, cell with vacuum) on 16 vCPUs (AMD EPYC), summing to 5.2 min.", "Together these used 7.8 vCPU-hours and 5 s of an H100.", "These runs were for 5 cuts of its faces together."]}}